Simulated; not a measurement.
{"formula": "Tl2Ba(SeO3)2", "space_group": "R-3m", "property": "band gap", "method": {"name": "HSE06, without phonons or spin–orbit coupling, but for the values that name the coupling", "program": "dft", "known_error": "In our tests on 56 compounds of Tl, Pb or Bi, HSE06 without spin–orbit coupling missed the measured gap by 0.5 eV on average, and was usually too wide."}, "notes": ["HSE06's band edges were sought on its k-mesh, at points where the ground state's bands lie at or near their edges, and where its own levels pointed to a narrower gap. So a place that symmetry doesn't fix is usually taken from those bands, and is only rough.", "The change that spin–orbit coupling makes to the gap is from HSE06 made self-consistent with it.", "In our tests on 16 gaps under 4 eV, HSE06 with the coupling was 0.2 eV narrower than measured on average, and it can be 1 eV narrower in an ionic crystal.", "Coordinates of k are in the reciprocal axes of the conventional cell."], "values": {"band_gap_eV": 4.65, "gap_type": "indirect", "valence_top_at": "zone-boundary point k = (0, 0.5, 1)", "conduction_bottom_at": "zone-boundary point k = (0.5, 0, 0.5)", "least_direct_gap_eV": 4.83, "least_direct_gap_at": "near k = (0.5, 0, 0)", "band_gap_with_spin_orbit_eV": 4.47, "least_direct_gap_with_spin_orbit_eV": 4.59}, "structure": {"cell": {"a": 6.491, "c": 24.381}, "sites": [["Tl", "6c", 0, 0, 0.2864], ["Ba", "3a", 0, 0, 0], ["Se", "6c", 0, 0, 0.4185], ["O", "18h", 0.134, 0.866, 0.6135]], "relaxed_in": "r²SCAN+rVV10", "starting_structure": "a calculated one from the Alexandria database"}, "ground_state": {"method": "r²SCAN+rVV10", "program": "dft", "energy_above_hull_meV_per_atom": 117, "band_gap_eV": 3.89, "band_gap_with_spin_orbit_eV": 3.7, "magnetic_order": "none"}, "run_times": {"this_property": ["HSE06 single point with band energies, 2 runs (11 atoms): 17 s (16 k-points, bands at 2 k-points) and 23 s (25 k-points, bands at 4 k-points) on 16 vCPUs (Intel Xeon).", "HSE06+SOC single point with band energies (11 atoms, 16 k-points, bands at 2 k-points): 2.1 min on 16 vCPUs (Intel Xeon).", "Together these used 44 vCPU-minutes."]}}